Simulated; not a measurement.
{"reaction": "[Ni(H₂O)₆]²⁺ + C₆H₅O⁻ ⇌ [Ni(C₆H₅O)(H₂O)₅]⁺ + H₂O", "what": "Binding of C₆H₅O⁻, to give Ni(II) with 1 × phenolate, at a net charge of +1", "ligand": {"name": "phenolate", "as_a_neutral_molecule": "C₆H₆O", "SMILES_without_its_movable_protons,_and_with_its_donors_numbered": "[O-:1]c1ccccc1"}, "about": "An equilibrium in water at 25 °C and infinite dilution, of the sort that decides what wet etches, cleans and polishes dissolve and keep in solution. A complex here has one central atom, and is given in its lowest form found, with whatever number of bound waters that has. Ions and ligands are crossed to fill series, so many of these species would really precipitate, polymerise or react further, or form too slowly to be seen, and none of that is considered.", "series": ["Binding of C₆H₅O⁻, to give M(II) with 1 × phenolate, at a net charge of +1", "Binding of L, with a charge of −1, to give Ni(II) with 1 × L, at a net charge of +1", "Binding of C₆H₅O⁻, to give Ni(II) with n × phenolate, at a net charge of +2 − n"], "method": {"solvent": "There are two models of the water, both inside a continuum. The fuller one gives each solute 12 explicit outer waters, beyond any that are bound to its centre. The other has no outer waters. The continuum has no hydrogen bonds, and hydrates small or highly charged ions too weakly, so without outer waters a reaction that neutralises charge is often too favourable by many powers of ten.", "structures": "The learned potential OrbMol-v2, with a cheap continuum and corrections from DFT, searched the number of bound waters, the donors, the protons' places, the shape and the conformation. The lowest forms were then relaxed in B3LYP-D4 by PySCF, in C-PCM water with SMD's radii, with def2-SVP on H to F, def2-TZVP on heavier atoms (less the main groups' f functions), and diffuse functions on N, chalcogens and halogens. They were ranked by their free energy in ωB97M-V, the main method, less 8 kJ/mol for each bound water, which is our estimate of its gain from outer waters. The lowest was given outer waters, as were any close second and any likely form with one or two more bound waters, which may last only among outer ones. The lowest of those was then taken, by that method and the potential's vibrations, or by DFT's own where those were in doubt. It's used in every method. The model with no outer waters uses the form from which that cluster was begun, which needn't be its own lowest. Except under its clusters, a species is described below as it is with no outer waters.", "outer_waters": "The learned potential searched about 250 arrangements of the outer waters on that form, and B3LYP-D4 relaxed the whole of the likeliest cluster in which the solute keeps its protons and ligands. Its vibrations are from one-sided differences of DFT's forces, less the potential's estimate of their anharmonic error. A solute X has the chemical potential of X(H₂O)₁₂, less that of (H₂O)₁₂ at a twelfth of the liquid's concentration. One minimum so stands for the liquid's many arrangements. Bound waters may come off as it relaxes, which leaves more than 12 outer ones, and those further ones are subtracted at water's own chemical potential. The solute's conformation isn't searched again among the waters, so it may keep an inner hydrogen bond that they would really open. A free ligand, or an ion with only water's ligands, usually has the mean of two or three independent searches. Any CCSD(T) value with outer waters is ωB97M-V's, plus what CCSD(T) changes in the reaction without them, in which each proton is for this counted as H₃O⁺ less H₂O. There is none if a species has another form among the waters.", "free_energies": "All methods share the terms for nuclear motion: a rigid rotor with B3LYP-D4's unscaled harmonic vibrations, from differences of its forces, with Grimme's free-rotor entropy for modes under about 100 cm⁻¹. Small imaginary wavenumbers, which waters' nearly free turns often give, count as real. The terms include the spin's multiplicity and the symmetry number, which for a complex and its clusters is that of its donors on the nearest ideal polyhedron, halved if it's chiral and its ligand isn't. A linear complex has the whole molecule's, if that is larger. Other forms, conformers and orbital degeneracy aren't counted. Solutes are at 1 mol/L, and water is the pure liquid.", "energies": "Final energies are single points by PySCF, in the def2-TZVPD basis with density fitting, in SMD's continuum of water at 25 °C, with SMD18's radii for Br and I and at least 2 Å for each metal. Elements past Kr have def2's scalar-relativistic core potentials, and there is no other relativity, no spin–orbit coupling and no counterpoise correction. The second continuum is C-PCM, with 1.2 times the van der Waals radii (1.32 Å for H, and at least 2.4 Å for metals) and no surface tensions. The values in a vacuum are on the same structures. There most ions with two or more negative charges don't bind their last electrons, which only the basis holds in. Open shells are unrestricted. Several fillings of the centre's open shell were tried where its levels lie close.", "water": "With outer waters, a water molecule's chemical potential is the step from (H₂O)₁₂ to (H₂O)₁₃, by the means of about 16 searches of each. Without them, it's that of one molecule in the continuum, at 55.34 mol/L.", "properties": "Charges, spins and Wiberg's bond orders are of ωB97M-V's orbitals in SMD, in intrinsic atomic orbitals that are built on the free atoms' Hartree–Fock orbitals. The frontier levels are that calculation's too, where the lowest empty one is often a diffuse state, and the dipole is about the centre of mass.", "tests": "Of 464 species that were searched again with twice the starts, 13 came out over 14 kJ/mol lower with outer waters, which is 2.5 powers of ten in a constant, and 13 as much higher. The largest fall was 25 kJ/mol. Of 925 searches of outer waters on ions that had several, 1 ended over 25 kJ/mol above their middle one, or the lower of two. Such a stray is left out, but wouldn't be noticed in a complex with a ligand, which nearly always has only one. In 189 reactions with no outer waters, ωB97M-V/def2-QZVPPD was 2.9 kJ/mol from the main method on average (4.2% of their free energies' mean size). In 189 reactions with no outer waters, ωB97M-V by Psi4 was 0.9 kJ/mol from the main method on average (1.3% of their free energies' mean size).", "runs": "The runs below include those on rival forms, whose warnings needn't apply to the forms that are used."}, "results": [{"model": "with 12 outer waters", "equation": "[Ni(H₂O)₆]²⁺ + C₆H₅O⁻ ⇌ [Ni(C₆H₅O)(H₂O)₅]⁺ + H₂O", "known_error": "Against 553 binding constants that were measured, or follow from measured constants, ωB97M-V's values with 12 outer waters were 2.5 powers of ten off on average (50% of their mean size), with a mean error of +1.8. The other methods' average misses were: PBE0-D3(BJ) 3.3, r²SCAN-D4 2.9, CCSD(T) 2.5 (on 131). Between like-charged cases that differ only in the ion or the ligand, the 2741 changes were off by 67% of their measured mean size, and 92% of the 1754 of a power of ten or more had the right sign. Within one oxidation state, the 2708 changes were off by 67% of their measured mean size, and 92% of the 1736 of a power of ten or more had the right sign. The check of ωB97M-V, whose marks were 2 powers of ten, 50% and 85%, was missed. For the 270 with a ligand that we class, like this one, as binding by one donor, the mean error was +0.3, with a standard deviation of 1.9. For the 137 with this case's charges, the mean error was +1.3, with a standard deviation of 2.0. For the 43 with this ion, the mean error was +3.4, with a standard deviation of 2.5. Too few have this ligand to give an error for those.", "scatter": "Independent searches of one solute's outer waters scatter by about 6 kJ/mol, which here is a standard deviation of about 1.3 in the value.", "log₁₀ K of binding": {"ωB97M-V": 4.9, "PBE0-D3(BJ)": 5.3, "r²SCAN-D4": 4.7}, "agreement": "The 3 methods agree in sign, and span 0.6, or 12% of ωB97M-V's value. They share the structures and the model of the water, whose errors aren't in that spread."}, {"model": "with no outer waters", "equation": "[Ni(H₂O)₆]²⁺ + C₆H₅O⁻ ⇌ [Ni(C₆H₅O)(H₂O)₅]⁺ + H₂O", "known_error": "Against 553 binding constants that were measured, or follow from measured constants, ωB97M-V's values with no outer waters were 9.3 powers of ten off on average (185% of their mean size), with a mean error of +9.3. The other methods' average misses were: PBE0-D3(BJ) 10.0, r²SCAN-D4 10.1, LC-ωPBE-D3(BJ) 10.4, CCSD(T) 9.1 (on 188). Between like-charged cases that differ only in the ion or the ligand, the 2741 changes were off by 121% of their measured mean size, and 93% of the 1754 of a power of ten or more had the right sign. Within one oxidation state, the 2708 changes were off by 120% of their measured mean size, and 93% of the 1736 of a power of ten or more had the right sign. The check of ωB97M-V, whose marks were 2 powers of ten, 50% and 85%, was missed. For the 270 with a ligand that we class, like this one, as binding by one donor, the mean error was +6.9, with a standard deviation of 5.1. For the 137 with this case's charges, the mean error was +7.7, with a standard deviation of 4.2. For the 43 with this ion, the mean error was +9.3, with a standard deviation of 5.4. Too few have this ligand to give an error for those.", "log₁₀ K of binding": {"ωB97M-V": 8.1, "PBE0-D3(BJ)": 8.1, "r²SCAN-D4": 8.2, "LC-ωPBE-D3(BJ)": 8.4}, "agreement": "The 4 methods agree in sign, and span 0.3, or 4% of ωB97M-V's value. They share the structures and the model of the water, whose errors aren't in that spread.", "in_another_continuum": {"ωB97M-V in C-PCM": 12.1}}], "free_energy's_parts_kJ_per_mol": {"ωB97M-V energy in a vacuum": -885.2, "ωB97M-V SMD solvation": 822.7, "B3LYP-D4 nuclear motion, with spin and symmetry": 16.1, "total with no outer waters": -46.3, "ωB97M-V change to the model with outer waters": 18.3, "total with 12 outer waters": -28.0}, "species": [{"species": "[Ni(H₂O)₆]²⁺", "spin": "triplet", "spins_tried": ["triplet"], "ωB97M-V_⟨S²⟩": 2.003, "coordination_number": 6, "shape": "octahedral", "bonds_to_the_centre": [{"donor": "H₂O", "B3LYP-D4_lengths_Å": [2.083, 2.084, 2.085, 2.086, 2.086, 2.088], "ωB97M-V_bond_orders": [0.17, 0.17, 0.17, 0.17, 0.17, 0.16]}], "ωB97M-V_charges_e": {"Ni": 1.42, "H₂O, on average": 0.1}, "ωB97M-V_spin_on_the_centre": 1.78, "most_positive_proton": {"on": "O", "ωB97M-V_charge_e": 0.436, "B3LYP-D4_bond_length_Å": 0.972}, "ωB97M-V_levels_eV": {"highest filled": -11.33, "lowest empty": 0.349}, "ωB97M-V_dipole_D": 3.65, "ωB97M-V_SMD_solvation_energy_kJ_per_mol": -916.6, "B3LYP-D4_zero_point_energy_kJ_per_mol": 390.5, "B3LYP-D4_symmetric_stretch_of_the_bonds_to_the_centre_cm⁻¹": 361, "symmetry_number": 24, "searched": {"relaxations by the learned potential": 264, "constitutions ranked by DFT": 7, "forms that DFT began to relax": 5}, "its_clusters_with_outer_waters": [{"hydrogen_bonds_given_to_the_outer_waters": 12, "hydrogen_bonds_taken_from_them": 6, "ωB97M-V_charge_on_them_e": 0.51, "B3LYP-D4_bonds_to_the_centre_Å": {"H₂O": [2.1, 2.103, 2.104, 2.112, 2.113, 2.114]}, "ωB97M-V_chemical_potential_less_that_with_no_outer_waters_kJ_per_mol": -19.2}, {"hydrogen_bonds_given_to_the_outer_waters": 12, "hydrogen_bonds_taken_from_them": 5, "ωB97M-V_charge_on_them_e": 0.55, "B3LYP-D4_bonds_to_the_centre_Å": {"H₂O": [2.098, 2.099, 2.101, 2.102, 2.119, 2.124]}, "ωB97M-V_chemical_potential_less_that_with_no_outer_waters_kJ_per_mol": -19.9}, {"hydrogen_bonds_given_to_the_outer_waters": 12, "hydrogen_bonds_taken_from_them": 5, "ωB97M-V_charge_on_them_e": 0.56, "B3LYP-D4_bonds_to_the_centre_Å": {"H₂O": [2.079, 2.094, 2.108, 2.108, 2.121, 2.14]}, "ωB97M-V_chemical_potential_less_that_with_no_outer_waters_kJ_per_mol": -19.3}]}, {"species": "C₆H₅O⁻", "spin": "singlet", "ωB97M-V_most_negative_donor's_charge_e": -0.88, "ωB97M-V_levels_eV": {"highest filled": -7.288, "lowest empty": 1.332}, "ωB97M-V_dipole_D": 8.32, "ωB97M-V_SMD_solvation_energy_kJ_per_mol": -264.6, "B3LYP-D4_zero_point_energy_kJ_per_mol": 240.1, "symmetry_number": 2, "searched": {"relaxations by the learned potential": 132, "constitutions ranked by DFT": 1, "forms that DFT began to relax": 1}, "its_clusters_with_outer_waters": [{"hydrogen_bonds_given_to_the_outer_waters": 0, "hydrogen_bonds_taken_from_them": 4, "ωB97M-V_charge_on_them_e": -0.35, "ωB97M-V_chemical_potential_less_that_with_no_outer_waters_kJ_per_mol": -30.9}, {"hydrogen_bonds_given_to_the_outer_waters": 0, "hydrogen_bonds_taken_from_them": 4, "ωB97M-V_charge_on_them_e": -0.33, "ωB97M-V_chemical_potential_less_that_with_no_outer_waters_kJ_per_mol": -22.3}, {"hydrogen_bonds_given_to_the_outer_waters": 0, "hydrogen_bonds_taken_from_them": 4, "ωB97M-V_charge_on_them_e": -0.34, "ωB97M-V_chemical_potential_less_that_with_no_outer_waters_kJ_per_mol": -21.6}]}, {"species": "[Ni(C₆H₅O)(H₂O)₅]⁺", "spin": "triplet", "spins_tried": ["triplet"], "ωB97M-V_⟨S²⟩": 2.003, "coordination_number": 6, "shape": "octahedral", "opposite_each_other": ["H₂O and H₂O", "H₂O and H₂O", "H₂O and phenolic O of C₆H₅O"], "bonds_to_the_centre": [{"donor": "phenolic O of C₆H₅O", "B3LYP-D4_lengths_Å": [2.002], "ωB97M-V_bond_orders": [0.23]}, {"donor": "H₂O", "B3LYP-D4_lengths_Å": [2.109, 2.109, 2.11, 2.113, 2.114], "ωB97M-V_bond_orders": [0.15, 0.15, 0.16, 0.16, 0.15]}], "ωB97M-V_charges_e": {"Ni": 1.4, "C₆H₅O": -0.82, "H₂O, on average": 0.09}, "ωB97M-V_spin_on_the_centre": 1.77, "most_positive_proton": {"on": "O", "ωB97M-V_charge_e": 0.433, "B3LYP-D4_bond_length_Å": 0.971}, "ωB97M-V_levels_eV": {"highest filled": -8.001, "lowest empty": 0.508}, "ωB97M-V_dipole_D": 12.17, "ωB97M-V_SMD_solvation_energy_kJ_per_mol": -327.7, "B3LYP-D4_zero_point_energy_kJ_per_mol": 570.7, "symmetry_number": 4, "searched": {"relaxations by the learned potential": 176, "constitutions ranked by DFT": 8, "forms that DFT began to relax": 9}, "B3LYP-D4_harmonic_wavenumbers_cm⁻¹": "73i 28 57 63 97 99 109 125 137 142 145 147 159 164 168 178 209 243 256 274 324 327 333 384 432 440 441 454 461 507 518 545 558 561 574 584 609 627 629 720 794 844 848 916 995 998 1015 1037 1080 1146 1158 1292 1304 1349 1471 1503 1575 1577 1586 1594 1595 1608 1636 3162 3165 3176 3179 3194 3674 3728 3746 3750 3752 3796 3807 3820 3824 3825", "B3LYP-D4_atoms_Å": "Ni 0.000 0.000 0.000; O 1.221 0.692 1.428; C 2.398 1.208 1.087; C 2.554 2.598 0.856; C 3.789 3.130 0.477; C 4.909 2.303 0.316; C 4.775 0.929 0.551; C 3.544 0.386 0.932; H 1.687 3.252 0.990; H 3.879 4.207 0.305; H 5.872 2.724 0.017; H 5.640 0.269 0.439; H 3.449 -0.686 1.131; O -0.064 -1.870 0.973; O -0.040 1.802 -1.102; O -1.416 -0.770 -1.368; O -1.627 0.695 1.147; O 1.545 -0.676 -1.268; H 0.134 -2.628 0.399; H 0.618 -1.890 1.664; H 0.769 2.321 -0.954; H -0.764 2.383 -0.816; H -1.211 -1.665 -1.687; H -1.490 -0.228 -2.170; H -2.296 0.018 1.342; H -1.312 1.000 2.014; H 2.418 -0.425 -0.911; H 1.509 -0.275 -2.151", "its_clusters_with_outer_waters": [{"hydrogen_bonds_given_to_the_outer_waters": 8, "hydrogen_bonds_taken_from_them": 5, "ωB97M-V_charge_on_them_e": 0.22, "B3LYP-D4_bonds_to_the_centre_Å": {"phenolic O of C₆H₅O": [2.081], "H₂O": [2.055, 2.113, 2.115, 2.119, 2.123]}, "ωB97M-V_chemical_potential_less_that_with_no_outer_waters_kJ_per_mol": -35.1}], "the_first_cluster's_B3LYP-D4_atoms_Å": "Ni 0.000 0.000 0.000; O 0.899 0.832 1.683; C 2.033 1.533 1.516; C 2.005 2.937 1.375; C 3.188 3.654 1.176; C 4.424 2.995 1.106; C 4.462 1.605 1.257; C 3.284 0.879 1.465; H 1.046 3.454 1.418; H 3.143 4.742 1.071; H 5.344 3.561 0.944; H 5.418 1.076 1.216; H 3.317 -0.206 1.594; O 0.131 -1.963 0.788; O -0.237 1.847 -0.869; O -0.957 -0.908 -1.653; O -1.928 0.269 0.822; O 1.827 -0.270 -1.046; H 0.709 -2.512 0.203; H 0.550 -1.939 1.680; H 0.561 2.304 -1.204; H -0.699 2.509 -0.311; H -0.495 -1.715 -1.927; H -0.975 -0.326 -2.457; H -2.273 -0.598 1.162; H -1.863 0.864 1.606; H 2.580 0.084 -0.541; H 1.831 0.224 -1.923; O -0.650 4.873 -1.716; H -0.971 4.650 -0.813; H -0.802 5.824 -1.826; O -1.614 -1.513 4.268; H -1.638 -2.191 4.960; H -0.661 -1.424 4.024; O -2.270 3.014 -3.023; H -1.702 3.732 -2.653; H -2.840 3.440 -3.680; O -2.501 -2.218 1.738; H -1.634 -2.427 1.331; H -2.271 -2.049 2.683; O 1.773 1.076 -3.334; H 1.832 1.987 -2.976; H 0.828 0.979 -3.597; O 1.700 -3.019 -1.159; H 1.946 -2.071 -1.259; H 2.525 -3.480 -0.940; O 1.744 3.527 -1.972; H 0.991 4.160 -1.905; H 2.302 3.693 -1.195; O -1.727 3.746 0.584; H -1.537 3.326 1.453; H -2.522 3.274 0.244; O 0.930 -1.232 3.283; H 1.008 -0.379 2.754; H 1.776 -1.360 3.736; O -3.561 2.053 -0.681; H -3.029 1.321 -0.304; H -3.136 2.281 -1.536; O -0.943 0.762 -3.788; H -1.432 1.596 -3.567; H -1.301 0.456 -4.635; O -1.159 2.081 2.710; H -0.292 1.657 2.431; H -1.207 2.029 3.676"}], "run_times": ["a search by a learned potential (OrbMol-v2, with a cheap continuum), with single points by B3LYP-D4 in C-PCM water in PySCF, 3 runs (3 to 19 atoms): 18 to 114 s each on 8 vCPUs (AMD EPYC, Intel Xeon).", "relaxation of the likeliest forms by B3LYP-D4 in C-PCM water, in PySCF (19 atoms): 481 s on 8 vCPUs (AMD EPYC).", "a search by a learned potential (OrbMol-v2, with a cheap continuum), with single points and forces by B3LYP-D4 in C-PCM water in PySCF, 2 runs (19 to 31 atoms): 189 to 729 s each on 8 vCPUs (AMD EPYC, Intel Xeon).", "relaxation of the likeliest forms by B3LYP-D4 in C-PCM water, in PySCF, 2 runs (3 to 12 atoms): 17 to 44 s each on 4 vCPUs (AMD EPYC).", "vibrations by B3LYP-D4 in C-PCM water, in PySCF, 2 runs (3 to 12 atoms): 5 to 182 s each on 4 vCPUs (AMD EPYC).", "def2-TZVPD single points in PySCF, in four functionals in SMD water, and in ωB97M-V also in C-PCM and a vacuum, 6 runs (3 to 19 atoms): 11 to 470 s each on 4 vCPUs (AMD EPYC).", "vibrations by B3LYP-D4 in C-PCM water, in PySCF, 2 runs (19 to 28 atoms): 258 to 1,650 s each on 16 vCPUs (AMD EPYC).", "a search of outer waters by a learned potential (OrbMol-v2, with a cheap continuum), 7 runs (48 to 64 atoms): 633 to 1,740 s each on 32 vCPUs (AMD EPYC, Intel Xeon).", "relaxation with outer waters by B3LYP-D4 in C-PCM water, in PySCF, 6 runs (48 to 55 atoms): 527 to 1,260 s each on 16 vCPUs (AMD EPYC, Intel Xeon).", "vibrations with outer waters by B3LYP-D4 in C-PCM water, in PySCF, 17 runs (48 to 64 atoms): 1,627 to 4,211 s each on 32 vCPUs (AMD EPYC, Intel Xeon).", "def2-TZVPD single points in PySCF, in three functionals in SMD water, 6 runs (48 to 55 atoms): 652 to 1,486 s each on 16 vCPUs (AMD EPYC, Intel Xeon).", "relaxation of the likeliest forms by B3LYP-D4 in C-PCM water, in PySCF (31 atoms): 2,108 s on 16 vCPUs (Intel Xeon).", "def2-TZVPD single points in PySCF, in four functionals in SMD water, and in ωB97M-V also in C-PCM and a vacuum, 3 runs (28 atoms): 907 to 1,213 s each on 8 vCPUs (AMD EPYC).", "relaxation with outer waters by B3LYP-D4 in C-PCM water, in PySCF (64 atoms): 2,346 s on 32 vCPUs (AMD EPYC).", "def2-TZVPD single points in PySCF, in three functionals in SMD water (64 atoms): 1,716 s on 32 vCPUs (AMD EPYC)."]}